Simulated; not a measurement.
{"formula": "ZrFe2", "space_group": "Fd-3m", "property": "relaxed structure and ground state", "method": {"name": "PBE", "program": "dft", "in_general": "The crystal is relaxed with density functional theory in a plane-wave PAW code, using PBE, a GGA functional, with spin. DFT starts from a learned potential's guess (PET-MAD or PET-OMat) where that lies near the starting structure, and from the starting structure too where the guess goes far. A few collinear magnetic orders are tried wherever a moment survives, and the relaxation keeps the starting symmetry unless such an order lowers it. All this is at 0 K, for perfectly ordered crystals, without zero-point energy, spin–orbit coupling, a Hubbard U or long-range dispersion forces."}, "structure": {"origin_choice": 2, "cell": {"a": 7.029}, "sites": [["Zr", "8a", 0.125, 0.125, 0.125], ["Fe", "16d", 0.5, 0.5, 0.5]], "relaxed_in": "PBE", "starting_structure": "a measured one from the Crystallography Open Database", "before_relaxation": {"space_group": "Fd-3m", "origin_choice": 2, "cell": {"a": 7.087}, "sites": [["Zr", "8a", 0.125, 0.125, 0.125], ["Fe", "16d", 0.5, 0.5, 0.5]]}}, "values": {"volume_Å3_per_atom": 14.47, "density_g_per_cm3": 7.76, "formation_energy_eV_per_atom": -0.296, "band_gap_eV": 0.0, "magnetic_order": "ferromagnetic", "net_spin_moment_μB_per_formula_unit": 3.07, "largest_atomic_spin_moment_μB": 1.89}, "measured": ["Measured at an unlisted temperature: a = 7.087 Å (Brückner et al., Physica Status Solidi 23, 475, 1967; COD 1523305). The relaxed volume is 2.4% smaller."], "notes_on_the_results": {"notes": ["Relaxed ZrFe₂: space group Fd-3m, 6 atoms in the primitive cell, 14.47 Å³ per atom, 7.76 g/cm³", "Neighbours: Zr has 12 Fe at 2.91 Å and 4 Zr at 3.04 Å. Fe has 6 Fe at 2.49 Å and 6 Zr at 2.91 Å [icosahedron].", "Formation energy: −0.296 eV per atom, from hcp Zr (space group P6_3/mmc) and ferromagnetic bcc Fe (space group Im-3m).", "Magnetism: ferromagnetic, with a net moment of 3.07 μB per formula unit (μ₀M = 0.823 T). The moments within atomic spheres, whose radii are about 0.4 of each atom's shortest bond and so grow with it, are Zr −0.41, Fe 1.89 μB. The opposed moments on Zr are too small to count in the order's name, and over 0.5 μB they would make it ferrimagnetic.", "This is the lowest state found from 12 collinear starts. On the structure relaxed from parallel spins, rougher runs with fewer k-points give the states these energies in meV per Fe, by the share of Fe–Fe pairs that are opposed: parallel, 0; 1/4 at 2.49 Å and half at 4.30 Å, +75; 1/3 at 2.49 Å and 2/3 at 4.30 Å (1.5 μB on Fe), +124; 2/3 at 2.49 Å and 2/3 at 4.30 Å (1.1 μB on Fe), +155. With each relaxed and with the full k-points, the best other state lies 68 meV per Fe higher. The list leaves out further states, from +187 up.", "Band gap (PBE): none, so it is a metal. The density of states at the Fermi level, averaged over about 0.1 eV, is 0.71 per eV per atom. Its spin polarisation is 10%, in favour of the minority spin."]}, "run_times": {"this_calculation": ["PBE single point, 7 runs (spin-polarised): from 3 s (6 atoms, 7×7×7 k-mesh, light settings) to 14 s (12 atoms, 216 k-points, light settings) on 4 vCPUs (AMD EPYC), summing to 42 s.", "PBE relaxation (6 atoms, 432 k-points, spin-polarised, 5 steps): 15 s on 4 vCPUs (AMD EPYC).", "PBE relaxation (12 atoms, 256 k-points, spin-polarised, 6 steps): 10 s on 16 vCPUs (AMD EPYC).", "PBE single point, 12 runs: from 3 s (6 atoms, 7×7×7 k-mesh, light settings) to 30 s (12 atoms, 500 k-points, spin-polarised) on 4 vCPUs (AMD EPYC), summing to 2.3 min.", "PBE single point with band energies (6 atoms, 1,024 k-points, bands at 96 k-points, spin-polarised): 20 s on 4 vCPUs (AMD EPYC).", "Together these used 17 vCPU-minutes."]}}